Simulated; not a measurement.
{"formula": "Au2In3", "space_group": "P6_3/mmc", "property": "Bader charges", "method": {"name": "r²SCAN, with Bader's analysis of the density", "program": "our DFT code", "known_error": "In our tests on over 100 crystals, our DFT code's and VASP's mean charges of an element differed by 0.01 e in the median, and by about 0.3 e at most, in perchlorates, where our DFT code's match a calculation with all the electrons."}, "notes": ["Sites are numbered by element in the order of the structure's list, and are given only where an element's atoms differ by 0.05 e or more.", "A Bader charge is not an oxidation state: in a salt it's usually smaller, and in an alloy it also counts how the atoms share the space.", "Our own script averages the atoms' charges, and gives any maximum of the density on a bond between two like atoms of a non-metal or metalloid to those atoms.", "Electrons between the atoms, as in an electride, count as an atom's unless the density has a maximum there.", "The values leave out spin–orbit coupling."], "values": {"mean_charges_e": {"Au": -0.94, "In": 0.63}, "charges_of_unlike_sites_e": {"In1": 0.67, "In2": 0.6}, "mean_basin_volumes_Å3": {"Au": 25.7, "In": 21.5}}, "structure": {"cell": {"a": 4.462, "c": 13.434}, "sites": [["Au", "4f", "1/3", "2/3", 0.1454], ["In", "2b", 0, 0, 0.25], ["In", "4f", "1/3", "2/3", 0.5688]], "relaxed_in": "r²SCAN", "starting_structure": "a calculated one from the Alexandria database"}, "ground_state": {"method": "r²SCAN", "program": "our DFT code", "energy_above_hull_meV_per_atom": 2, "magnetic_order": "none"}, "run_times": {"this_property": ["Our DFT code, r²SCAN single point with Bader charges (10 atoms, 484 k-points): 22 s on 4 vCPUs (AMD EPYC)."]}}